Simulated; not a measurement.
{"formula": "AgCuCrF6", "space_group": "C2/c", "property": "electronic permittivity and Born charges", "method": {"name": "HSE06 perturbation theory, with the ions held, on the structure from r²SCAN+U (U = 1 eV on Cr), in its magnetic order", "program": "dft", "known_error": "In our tests of HSE06 on 15 magnetic insulators, beside four in which it gave no value or didn't finish, the electronic permittivity was typically 6% from the measured one, and no crystal's mean error was much over 10%, except in two compounds of Eu, whose values were 20 and 51% too high."}, "notes": ["The indices and the reflectance, at normal incidence, hold well below the gap and above the vibrations, and the polarisability is by Clausius and Mossotti's relation. A single permittivity is a mean over directions, and the single index and the reflectance follow from the mean electronic permittivity. The principal indices are listed lowest first, and the birefringence is their spread.", "Tensors have x along a and y in the plane of a and b, and a Born tensor is that of the atom at its site's listed position, with a row for each direction of the field. An element's sites are numbered in the structure's order.", "The structure's stability wasn't tested in HSE06.", "The remaining notes are on the crystal's structure and ground state.", "r²SCAN+U can choose the wrong magnetic order, or give one to a crystal that really has none."], "caution": "Some of these results are doubtful; see the notes after them.", "values": {"electronic_permittivity": 2.44, "refractive_index": 1.56, "principal_refractive_indices": [1.52, 1.571, 1.594], "birefringence": 0.074, "reflectance_below_the_gap": 0.048, "electronic_polarisability_Å3_per_formula_unit": 9.52, "electronic_permittivity_tensor": [[2.45, 0, 0.05], [0, 2.54, 0], [0.05, 0, 2.33]], "born_charges_e": [{"site": "Ag", "mean": 1.39, "tensor": [[1.27, 0, -0.01], [0.05, 1.34, -0.06], [-0.02, -0.13, 1.57]]}, {"site": "Cu", "mean": 2.12, "tensor": [[2.3, 0, 0.12], [0, 2.51, 0], [0.09, 0, 1.56]]}, {"site": "Cr", "mean": 3.07, "tensor": [[3.26, 0, -0.02], [0, 3.39, 0], [0.1, 0, 2.54]]}, {"site": "F1", "mean": -1.09, "tensor": [[-0.85, 0.13, -0.33], [0.1, -1.49, 0.14], [-0.35, 0.09, -0.92]]}, {"site": "F2", "mean": -1.11, "tensor": [[-1.06, 0.21, -0.01], [0.24, -1.21, 0.5], [-0.03, 0.5, -1.06]]}, {"site": "F3", "mean": -1.09, "tensor": [[-1.5, 0.25, 0.29], [0.17, -0.91, 0.28], [0.29, 0.23, -0.85]]}]}, "structure": {"cell": {"a": 5.418, "b": 8.833, "c": 10.276, "beta": 91.46}, "sites": [["Ag", "4a", 0, 0, 0], ["Cu", "4e", 0, 0.3308, 0.25], ["Cr", "4e", 0, 0.6667, 0.25], ["F", "8f", 0.1281, 0.4981, 0.3534], ["F", "8f", 0.1485, 0.1889, 0.8613], ["F", "8f", 0.1936, 0.1778, 0.342]], "relaxed_in": "r²SCAN+U (U = 1 eV on Cr)", "starting_structure": "a calculated one from the Alexandria database"}, "ground_state": {"method": "r²SCAN+U", "program": "dft", "energy_above_hull_meV_per_atom": 34, "magnetic_order": "antiferromagnetic"}, "notes_on_the_results": {"notes": ["Where the gap without exact exchange is narrow or closed, as it is here, HSE06's electronic permittivity can be far off.", "The remaining notes are on the crystal's structure and ground state.", "The crystal's relaxation began in space group P-31c with 18 atoms in the primitive cell, and didn't keep that symmetry.", "The crystal has moments on Cu, which has no U, and in our tests on such compounds the gap in r²SCAN+U was typically a third of HSE06's."]}, "run_times": {"this_property": ["HSE06 single point (36 atoms, 16 k-points, spin-polarised): 4.4 min on 16 vCPUs (Intel Xeon).", "HSE06 DFPT permittivity and Born charges with their ground state (36 atoms, 16 k-points, further k-points of its own for the field's response, spin-polarised): 29 min on 32 vCPUs (Intel Xeon).", "Together these used 17 vCPU-hours."]}}